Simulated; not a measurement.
{"formula": "FePdPt2", "space_group": "R3m", "property": "plasma frequency and Fermi velocity", "method": {"name": "r²SCAN", "program": "The DFT code and BoltzTraP2 26.3.1", "known_error": "In our tests on 28 metals, its plasma frequencies missed the measured ones by 13% in the median and were mostly too high, most of all in the magnets Fe and FeSn, at 1.7 and 2.6 times the measured."}, "notes": ["BoltzTraP2 interpolated the bands from 338 irreducible k-points. The sums over the Fermi surface are at 300 K, without spin–orbit coupling. The plasma frequency is Drude's, unscreened. All electrons are taken to have one mean free path λ, which isn't calculated. Correlations that make electrons heavier are left out.", "These are the figures of the magnetic order that is given, and can change much with that order.", "The remaining notes are on the crystal's structure and ground state.", "r²SCAN puts the magnetic metals Cr, Fe and Co too low in energy beside many of their compounds, so one that has been made can seem unstable, most of all where that element is among its competing phases.", "r²SCAN can give a metal moments that are too large, or that the real one lacks, and can choose the wrong order."], "structure": {"cell": {"a": 2.752, "c": 26.713}, "sites": [["Fe", "3a", 0, 0, 0], ["Pd", "3a", 0, 0, 0.1667], ["Pt", "3a", 0, 0, 0.4113], ["Pt", "3a", 0, 0, 0.5887]], "relaxed_in": "r²SCAN", "starting_structure": "a calculated one from the Alexandria database"}, "values": {"plasma_frequency_eV": 6.52, "rms_fermi_velocity_1e5_m_per_s": 5.49, "resistivity_times_mean_free_path_1e-16_ohm_m2": 7.34, "lowest_plasma_frequency_eV": 4.01, "highest_plasma_frequency_eV": 7.47, "resistivity_times_mean_free_path_along_best_axis_1e-16_ohm_m2": 5.68, "resistivity_times_mean_free_path_along_worst_axis_1e-16_ohm_m2": 17.7, "spin_polarisation_of_current_percent": 6}, "ground_state": {"method": "r²SCAN", "program": "dft", "energy_above_hull_meV_per_atom": 70, "magnetic_order": "ferromagnetic"}, "notes_on_the_results": {"notes": ["The plasma frequency is 7.47 eV in the ab plane and 4.01 along c, with a root mean square of 6.52.", "The resistivity times λ is 5.68 × 10⁻¹⁶ Ω m² in the ab plane and 17.7 along c, with a harmonic mean of 7.34.", "The mean plasma frequency is 4.74 eV for the majority spin and 4.48 eV for the minority spin, which add in squares. In these sums the two spins have 0.20 and 0.59 states per eV and atom, with root-mean-square velocities of 7.90 and 4.37 × 10⁵ m/s. With one relaxation time, the current's spin polarisation is 6%, in favour of the majority spin.", "The remaining notes are on the crystal's structure and ground state.", "The crystal lies 70 meV per atom above another structure of this formula, one built by analogy with a form of FeNiPt₂, in space group P4/mmm."]}, "run_times": {"this_property": ["r²SCAN single point with band energies, 3 runs (4 atoms, 3,456 k-points, spin-polarised): from 31 s (bands at 160 k-points) to 52 s (bands at 320 k-points) on 16 vCPUs (Intel Xeon), summing to 2.1 min.", "BoltzTraP2, band interpolation and Boltzmann transport, 2 runs (4 atoms, 14 bands): 27 s (160 irreducible k-points) and 29 s (338 irreducible k-points) on 4 vCPUs (Intel Xeon).", "Together these used 37 vCPU-minutes."]}}